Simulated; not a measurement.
{"formula": "Ca2Ta2O7", "space_group": "P2_1", "property": "spontaneous polarisation and its reversal", "method": {"name": "r²SCAN, by the Berry phase along a path from a relaxed non-polar structure, at 0 K", "program": "The DFT code, with our own scripts for that structure, the path, the branch and the barrier", "known_error": "In our tests on 22 ferroelectric phases, the polarisation at 0 K was typically 28% from the one measured at finite temperature and usually too high, by half or more in all five with barriers under 5 meV per atom. At worst it was 6.6 times the measured one in SrBi₂Ta₂O₉ and 3.5 times in Sn₂P₂S₆, or 1.9 and 2.3 times other published values, which we took up only after seeing those misses. No measurement tests the barrier or the field."}, "notes": ["The polarisation is the change from the reference, a non-polar structure halfway to the reversed crystal, on the one branch that the Berry phase follows over 7 points of a path from there to the crystal, which are interpolated and not relaxed. It is the charge that this route carries, and one that moves other atoms, or turns whole molecules, can give another size or the opposite sign.", "The reference was relaxed with its symmetry held, and is given with its own axes, origin and order of sites.", "The reference is the top of the path. Another route could be easier.", "The ideal field comes from the path's steepest slope of the energy against the polarisation, with the whole crystal turning over at once. Real crystals switch at far lower fields, by moving the walls between domains, if they don't break down first.", "Of six far references that were found, DFT was given only the two that a learned potential, PET-OMat, chose after relaxing each itself. No value here is the potential's.", "References were sought only in the crystal's primitive cell. An antipolar order that needs a larger cell wasn't tried, and could lie far lower, even below the crystal.", "The values leave out spin–orbit coupling.", "The remaining notes are on the crystal's structure and ground state.", "In a wide-gap oxide of Ti, V, Nb, Ta, Mo or W, the gap in r²SCAN is typically 0 to 15% below the measured edge of absorption, by our tests."], "caution": "Some of these results are doubtful; see the notes after them.", "values": {"spontaneous_polarisation_μC_per_cm2": 10.7, "switching_barrier_upper_bound_meV_per_atom": 7.4, "polar_well_depth_upper_bound_meV_per_atom": 7.4, "ideal_switching_field_upper_bound_MV_per_cm": 18.2, "its_components_along_the_axes_μC_per_cm2": {"b": 10.7}, "quanta_between_branches_μC_per_cm2": {"b": 15.6}, "shifts_along_the_polarisation_Å": {"Ca1": 0.22, "Ca2": -0.02, "Ca3": -0.02, "Ca4": 0.12, "Ta1": -0.01, "Ta2": 0.04, "Ta3": 0.09, "Ta4": 0.01, "O1": -0.42, "O2": 0.23, "O3": 0.21, "O4": -0.43, "O5": 0.21, "O6": -0.05, "O7": -0.08, "O8": -0.04, "O9": 0.04, "O10": 0.28, "O11": 0.25, "O12": -0.15, "O13": 0.09, "O14": -0.16}, "reference_band_gap_eV": 3.8, "reference_energy_above_the_crystal_meV_per_atom": 7.4, "reference_structure": {"space_group": "P2_1/c", "cell": {"a": 13.548, "b": 5.546, "c": 7.671, "beta": 97.97}, "sites": [["Ca", "4e", 0.0702, 0.2244, 0.3887], ["Ca", "4e", 0.3914, 0.7433, 0.4646], ["Ta", "4e", 0.1792, 0.7479, 0.1684], ["Ta", "4e", 0.3903, 0.2487, 0.2246], ["O", "4e", 0.0791, 0.5118, 0.1659], ["O", "4e", 0.091, 0.0021, 0.123], ["O", "4e", 0.2022, 0.6748, 0.9259], ["O", "4e", 0.2916, 0.0185, 0.7452], ["O", "4e", 0.3103, 0.5355, 0.67], ["O", "4e", 0.4081, 0.1642, 0.4798], ["O", "4e", 0.4925, 0.5118, 0.2963]]}}, "structure": {"cell": {"a": 7.678, "b": 5.482, "c": 13.49, "beta": 98.25}, "sites": [["Ca", "2a", 0.1392, 0, 0.065], ["Ca", "2a", 0.2278, 0.4384, 0.4096], ["Ca", "2a", 0.2825, 0.9236, 0.6229], ["Ca", "2a", 0.3601, 0.4316, 0.9071], ["Ta", "2a", 0.0302, 0.4347, 0.6124], ["Ta", "2a", 0.079, 0.9432, 0.8214], ["Ta", "2a", 0.414, 0.4481, 0.1771], ["Ta", "2a", 0.4739, 0.9346, 0.3864], ["O", "2a", 0.0172, 0.1272, 0.6824], ["O", "2a", 0.0486, 0.7142, 0.5171], ["O", "2a", 0.0752, 0.211, 0.9056], ["O", "2a", 0.1107, 0.6423, 0.7187], ["O", "2a", 0.1337, 0.7209, 0.9249], ["O", "2a", 0.1737, 0.351, 0.1982], ["O", "2a", 0.2234, 0.0062, 0.3932], ["O", "2a", 0.2712, 0.342, 0.5854], ["O", "2a", 0.3264, 0.017, 0.801], ["O", "2a", 0.3686, 0.7379, 0.1128], ["O", "2a", 0.4128, 0.2416, 0.0653], ["O", "2a", 0.428, 0.6215, 0.3205], ["O", "2a", 0.4608, 0.7135, 0.5185], ["O", "2a", 0.5, 0.1372, 0.2783]], "relaxed_in": "r²SCAN", "starting_structure": "a guess, made by putting other elements into another crystal's structure, and relaxing or resizing it with learned potentials"}, "ground_state": {"method": "r²SCAN", "program": "dft", "energy_above_hull_meV_per_atom": 0, "magnetic_order": "none"}, "notes_on_the_results": {"notes": ["The shifts of the crystal's sites run from the reference to the crystal, and are measured from the mean of the O atoms. The largest shift in any direction is 0.60 Å, of O.", "The path has a gap at every point that was calculated.", "Another reference, in space group Cmcm, lies 36.0 meV per atom above the crystal. Its unrelaxed path's barrier is 36.0 meV per atom. It gives the same polarisation.", "The search went on to far references, which take a large shear, or a shift of over 1.2 Å for some atom or 0.56 Å as a root mean square. Their paths' values are printed only for comparison, since a real crystal may well not switch by so long a route.", "A far one, in space group Cmce, lies 75.0 meV per atom above the crystal. Its unrelaxed path's barrier is 75.0 meV per atom, and it carries 10.7 μC/cm².", "A far one, in space group P2_12_12, lies 44.5 meV per atom above the crystal. Its unrelaxed path's barrier is 127 meV per atom, and it carries 10.7 μC/cm²."]}, "run_times": {"this_property": ["r²SCAN relaxation, 7 runs (44 atoms): from 16 s (16 k-points, 2 steps) to 48 s (24 k-points, 10 steps) on 16 vCPUs (AMD EPYC), summing to 3.6 min.", "r²SCAN single point, 6 runs: from 13 s (22 atoms, 160 k-points) to 38 s (44 atoms, 80 k-points) on 16 vCPUs (AMD EPYC), summing to 2.6 min.", "r²SCAN single point with band energies, 8 runs: from 12 s (22 atoms, 40 k-points, bands at 63 k-points) to 51 s (44 atoms, 16 k-points, bands at 60 k-points) on 16 vCPUs (AMD EPYC), summing to 3.3 min.", "r²SCAN single point with band energies (22 atoms, 40 k-points, bands at 22 k-points): 19 s on 4 vCPUs (AMD EPYC).", "r²SCAN single point with Berry-phase polarisation, 35 runs (44 atoms): from 17 s (40 k-points) to 57 s (80 k-points) on 16 vCPUs (AMD EPYC), summing to 19 min.", "The learned potential PET-OMat, screening of polarisation-switching paths (44 atoms, 6 paths): 69 s on 4 vCPUs (AMD EPYC).", "Together these used 7.7 vCPU-hours."]}}